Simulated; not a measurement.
{"material": "amorphous Ti₅₆Zr₄₄ oxide", "nominal_atomic_percent": {"O": 66.67, "Ti": 18.67, "Zr": 14.67}, "how_its_cells_were_made": "The learned potential PET-MAD-S 1.6 cooled 6 melts of about 102 atoms (starting temperature 3400 to 4200 K) at 76 to 92 K/ps, with its pressure corrected to DFT's, to 45% of their starting temperature, and then to 300 K in a few ps. VASP, in r²SCAN+rVV10 without spin, then relaxed each glass's atoms and volume at 0 K. Springs kept the hot anions from pairing. So fast a quench leaves more disorder than a real glass has, and the composition may really crystallise or unmix.", "cell": "Number 4 of 6. One cell's values scatter about the glass's.", "atoms_in_the_cell": {"O": 68, "Ti": 19, "Zr": 15}, "structure": {"method": "A learned potential's quench, last relaxed in r²SCAN+rVV10 by our DFT code.", "cubic_cell_side_angstrom": 10.551, "positions_angstrom": {"O": [[1.88, 0.45, 2.89], [4.49, 0.17, 7.99], [9.21, 10.01, 2.35], [2.8, 4.7, 10.1], [9.59, 7.59, 1.6], [6.46, 6.76, 0.09], [2.4, 7.19, 7.0], [2.02, 2.54, 8.69], [6.47, 2.81, 5.94], [6.36, 5.57, 5.92], [6.24, 9.11, 9.39], [1.85, 2.78, 4.01], [5.2, 2.92, 8.24], [6.88, 10.39, 3.37], [7.29, 8.65, 1.48], [8.54, 0.78, 6.1], [0.47, 9.98, 5.58], [4.29, 4.36, 4.21], [1.44, 1.38, 0.46], [10.39, 5.51, 7.01], [0.51, 2.22, 6.19], [7.97, 1.95, 3.67], [0.82, 3.72, 1.01], [0.82, 6.93, 9.81], [5.56, 5.55, 8.56], [2.12, 0.43, 7.35], [5.89, 0.42, 0.89], [9.8, 10.46, 8.08], [4.09, 0.64, 4.14], [5.11, 8.26, 7.37], [5.29, 3.7, 0.48], [1.81, 5.45, 4.4], [5.78, 10.33, 5.73], [3.87, 7.27, 4.15], [3.17, 2.74, 1.86], [3.4, 2.32, 6.11], [8.39, 0.3, 0.16], [4.65, 9.25, 2.63], [9.0, 8.77, 4.65], [9.69, 2.18, 1.83], [10.11, 2.13, 9.05], [3.48, 9.84, 0.61], [1.68, 8.59, 2.45], [9.39, 3.89, 4.22], [0.3, 9.61, 0.11], [7.0, 0.84, 8.39], [7.49, 2.53, 1.11], [6.2, 8.12, 4.55], [7.48, 6.69, 3.05], [10.53, 1.19, 3.98], [3.88, 7.45, 10.45], [2.07, 9.22, 9.07], [4.77, 5.65, 2.01], [0.88, 7.62, 4.55], [8.14, 5.83, 8.11], [8.67, 4.86, 1.28], [3.02, 9.47, 5.43], [10.31, 4.74, 9.44], [8.71, 7.73, 9.71], [10.28, 7.88, 7.25], [5.44, 2.08, 2.74], [1.96, 6.33, 1.58], [3.98, 1.7, 10.06], [8.91, 3.18, 6.92], [6.6, 4.3, 3.23], [7.72, 3.11, 9.17], [7.7, 8.78, 7.2], [2.06, 4.56, 6.69]], "Ti": [[7.61, 8.67, 3.45], [9.42, 2.23, 5.13], [2.59, 2.77, 0.01], [9.84, 6.59, 8.58], [3.73, 1.84, 7.91], [7.79, 0.78, 1.91], [2.22, 6.99, 3.39], [8.07, 6.7, 1.31], [8.64, 1.49, 7.88], [1.19, 6.38, 6.06], [6.18, 9.89, 7.48], [8.24, 3.67, 2.85], [0.96, 2.05, 2.42], [9.46, 9.34, 6.51], [4.84, 3.8, 2.35], [4.61, 9.22, 4.45], [9.13, 9.2, 0.44], [1.23, 5.36, 0.23], [2.76, 3.92, 5.08]], "Zr": [[3.18, 9.02, 7.42], [0.97, 0.43, 9.11], [6.79, 4.19, 7.35], [6.09, 1.46, 4.62], [3.94, 0.67, 2.07], [5.72, 6.08, 4.16], [5.37, 8.85, 0.57], [4.75, 5.59, 10.42], [9.28, 3.23, 0.07], [1.99, 0.91, 5.24], [6.76, 7.27, 8.51], [2.04, 8.34, 0.4], [6.12, 2.01, 10.05], [0.2, 9.46, 3.6], [0.42, 3.66, 7.63]]}}, "density": {"method": "The volume that VASP's r²SCAN+rVV10 gave after the learned potential's quench.", "known_error": "It was 4% from the measured density (root mean square) in 45 oxide glasses and dense films.", "g_per_cm3": 4.76}, "thermal_conductivity": {"method": "Calculated by the harmonic theory of Allen and Feldman, in r²SCAN+rVV10 without spin, by our plane-wave PAW DFT code. That relaxed the cell's atoms again at its volume, to 0.003 eV/Å, and found its force constants by perturbation theory, at 500 eV and Γ. They were interpolated to 4×4×4 wavevectors, with the long-ranged forces of the Born charges. A mode's diffusivity sums its couplings to the others by the heat flux, and we gave that sum's delta function a Gaussian's standard deviation of 1.2 meV, which is four spacings of the lower half of the modes. The modes have Bose–Einstein statistics, and the structure is frozen at every temperature. Anharmonicity, the long free paths of sound waves, any electrons' heat and a film's interfaces are left out.", "known_error": "It usually reads low, and it failed its check on films. For about 55 bulk oxide glasses at room temperature, it gave a median 0.8 of the measured value, and 0.65 to 1.1 for eight in ten. About a quarter of those were measured as diffusivities, which we multiplied by our own heat capacities. For 19 oxide and nitride films the median was 0.8 too, but that range was 0.5 to 1.6, and it predicted the changes between one laboratory's films no better than assuming none. In–Zn and In–Ga–Zn oxides read 0.45 to 0.75, and no oxide of Hf or Zr could be checked. Other temperatures are nearly unchecked, and the cold values can be much lower still, as Si₃N₄'s was at 100 K.", "at_300_k_w_per_m_k": 1.16, "along_x_y_and_z_at_300_k_w_per_m_k": [1.09, 1.21, 1.2], "by_temperature_w_per_m_k": {"100 K": 0.513, "150 K": 0.762, "200 K": 0.944, "250 K": 1.07, "300 K": 1.16, "400 K": 1.28, "500 K": 1.34, "600 K": 1.38}}, "dielectric_response": {"method": "Perturbation theory in r²SCAN+rVV10 by our DFT code, on a shifted 2×2×2 mesh, with the ions' part from the harmonic modes at Γ. One soft mode can dominate that part in a cell.", "known_error": "These weren't themselves checked against measurements. In 356 oxide cells both constants were a median 2% above those of a method in VASP, whose static constant erred by about 25% against measured oxides. That one was 1.6 to 1.8 times too high for five of nine films with much La or Zr, and only 0.4 to 0.6 of the four highest measured constants, those of Nb₂O₅, SrTa₂O₆, LaLuO₃ and a bismuth borate.", "electronic_dielectric_constant": 5.34, "static_dielectric_constant": 25.9, "mean_born_charges_e": {"O": -2.63, "Ti": 5.07, "Zr": 5.49}}, "run_times": ["r²SCAN+rVV10 relaxation, perturbation theory with a field and Allen–Feldman sums in our DFT code (102 atoms): 360 s on 16 vCPUs (AMD EPYC)."]}